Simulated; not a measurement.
{"material": "Ruddlesden–Popper Sr₄Ti₃O₁₀ with 1 La for Sr and 1 Al for Ti in 2 formula units, in the lowest arrangement found, stress-free", "wanted": "its permittivity, soft modes and gap, as a capacitor's dielectric", "series": ["Ruddlesden–Popper Sr₄Ti₃O₁₀ with n times 1 La for Sr and 1 Al for Ti, in the lowest arrangement found, stress-free: the share changes", "Ruddlesden–Popper Sr₄Ti₃O₁₀ with 1 La for Sr and 1 M for Ti in 2 formula units, in the lowest arrangement found, stress-free: M changes", "Ruddlesden–Popper Sr₄Ti₃O₁₀ with 1 La for Sr in 2 formula units, made neutral, in the lowest arrangement found, stress-free: what makes it neutral changes"], "method": "Plane-wave PAW DFT in VASP 6.6.1 (a patched build, r10), at 0 K and without spin, in a neutral periodic cell, Sr₇LaTi₅AlO₂₀. It has a cutoff of 600 eV, mostly the GW potentials, a correction for Pulay stress, and 16 k-points, moved a quarter of a step off Γ. The learned potential PET-MAD relaxed all 12 distinct arrangements of the added and missing atoms. It then searched for distortions from 202 shaken starts, and PBEsol relaxed its lowest 6 minima and went on from the lowest. The arrangements had two searches, of which the second and longer favoured symmetric ones, and replaced the first only if PBEsol put it 3 meV per formula unit lower. As the cell repeats, its added La and Al atoms form endless rows of sites under 4 Å apart. Each functional relaxed the atoms and the lattice itself, and went on downhill wherever a vibration at Γ was unstable, alone or with a strain, whose stiffness was taken from the learned potential. So only distortions with this cell's period were tried. Force constants are by central differences: along all 99 directions in PBEsol, and along the soft and polar ones (18 in r²SCAN+rVV10 and 19 in the LDA) in the others, with PBEsol's between the rest. Optical permittivities and Born charges are by perturbation theory, which VASP doesn't have for meta-GGAs. So each permittivity that is labelled r²SCAN+rVV10 has that functional's structure and forces, but PBEsol's optical part and Born charges on that structure. For fields of 1 MV/cm, the atoms are relaxed at fixed strain under the field's forces on their zero-field Born charges, with the symmetry that the field leaves. Gaps are on a finer mesh through Γ. A hybrid's is for the r²SCAN+rVV10 structure, as PBEsol's gap there plus the hybrid's change from it on a coarse mesh. The dielectric-dependent hybrid is PBE0 with its share of exact exchange set to 1 over PBEsol's mean optical permittivity there.", "definitions": "Permittivities are relative and at fixed strain, for one domain with classical ions at 0 K, and have no part from moving walls, hopping defects or carriers. a, b and c are the conventional axes of the ideal Ruddlesden–Popper structure, as this cell deforms them. Where it shears them, values along a, b and c are along the three perpendicular directions that lie nearest to them. A mean is a third of the trace. A numerical range is for every force constant being 0.1 eV/Å² stiffer or softer, and a permittivity is given as over a value where a direction that carries a dipole is too flat to resolve. The permittivity between two fields is the change in electric displacement over the change in field, each applied to the relaxed cell. An axis's soft mode is the lowest transverse vibration that gives at least a tenth of the ions' permittivity along it, or else the one that gives most. Where several give about a tenth, a slight change in the forces can change which that is. A negative frequency is an imaginary one. A polar distortion is one that allows a polarisation which the ions on their ideal sites wouldn't, and may be only a dopant's off-centring. Shifts are from the nearest ideal sites, less the anions' mean shift. Their polarisation has no part from the electrons, and includes that of the atoms that move around a dopant or vacancy, which isn't ferroelectricity. Space groups hold within 0.012 Å, and coordinations are Hoppe's effective ones. A cell's framework is the bonds of the cations on Ti's sites, up to 1.3 times each one's mean length. The cell counts as its phase while it keeps most of the ideal framework's bonds, gains few others, and keeps roughly its shape, so it may be tilted, distorted, or rebuilt around a dopant.", "known_errors": ["Against measurements, where the first method is judged by marks that were set beforehand. In these checks alone, a cell with any polar distortion counts as having a 1/ε of 0, since none of the measured crystals is ferroelectric.", "1/ε of titanates and KTaO₃ at room temperature, in r²SCAN+rVV10, PBEsol and the LDA: 5 values are off by a mean 46%, 61% and 32%, or with signs −43%, −61% and −12% (mark 20%). That misses. Scored again afterwards, with each polar cell's own permittivity: 5 values are off by a mean 36%, 42% and 32%, or with signs −33%, −41% and −12%.", "1/ε of rutile, titanates and BaZrO₃ under 50 K, in r²SCAN+rVV10, PBEsol and the LDA: 6 values are off by a mean 32%, 49% and 31%, or with signs −27%, −49% and −2.7% (mark 20%). That misses.", "1/ε between undoped oxides or their axes, in r²SCAN+rVV10, PBEsol and the LDA: 20 changes are off by 23%, 24% and 26% of their mean size (mark 50%); the sign is right in 20, 20 and 20 of 20 (mark 80%). That passes. Scored again afterwards, with each polar cell's own permittivity: 20 changes are off by 24%, 26% and 26% of their mean size; the sign is right in 20, 19 and 20 of 20.", "1/ε with doping or alloying, in rutile, perovskites and MgO, where Al in rutile has only a sign, in r²SCAN+rVV10, PBEsol and the LDA: 7 changes are off by 132%, 122% and 136% of their mean size (mark 50%); the sign is right in 8, 5 and 7 of 10 (mark 80%). That misses. Scored again afterwards, with each polar cell's own permittivity: 7 changes are off by 62%, 72% and 63% of their mean size; the sign is right in 8, 6 and 7 of 10.", "Whether a crystal, alloy or strained film is ferroelectric when cold, in r²SCAN+rVV10, PBEsol and the LDA: it's right in 17, 15 and 17 of 19 (mark 80%). That passes.", "SrTiO₃'s permittivity between ±1 MV/cm at room temperature, from a fit that is probably extrapolated, and which of two directions in rutile a field lowers more, in r²SCAN+rVV10, PBEsol and the LDA: 1 value is off by 39%, 54% and 17%, or with signs 39%, 54% and 17% (mark 30%); the sign is right in 1, 1 and 1 of 1 (mark 100%). That misses.", "Undoped oxides' soft modes at room temperature, in r²SCAN+rVV10, PBEsol and the LDA: 11 values are off by a mean 17%, 27% and 15%, or with signs −14%, −27% and −9% (mark 15%). That misses.", "Undoped oxides' lattice constants at room temperature, in r²SCAN+rVV10, PBEsol and the LDA: 12 values are off by a mean 0.2%, 0.3% and 1.2%, or with signs −0.2%, −0.3% and −1.2% (mark 0.5%). That passes.", "Undoped oxides' optical permittivity, which for the first method is PBEsol's on its structure, in r²SCAN+rVV10, PBEsol and the LDA: 7 values are off by a mean 15%, 16% and 15%, or with signs 15%, 16% and 15% (mark 10%). That misses.", "Undoped oxides' gaps, mostly optical ones, in HSE06, the dielectric-dependent hybrid, r²SCAN+rVV10, PBEsol and the LDA: 18 values are off by a mean 8%, 6%, 29%, 42% and 40%, or with signs −2.6%, 3.0%, −29%, −42% and −40% (mark 10%); 11 changes are off by 38%, 20%, 38%, 48% and 43% of their mean size (mark 50%); the sign is right in 10, 11, 10, 9 and 10 of 11 (mark 80%). That passes.", "A ferroelectric cell's permittivity is that of one frozen domain. So a dopant or strain that makes it more polar can lower it here, and yet raise it at room temperature, by bringing the Curie point nearer. No such permittivity has a check against measurements.", "A finer k-mesh moved a soft mode's force constant by up to 0.1 eV/Å² in rutile, anatase and SrTiO₃, which is about 3% of a permittivity of 100, and 30% of one of 1,000. Equivalent axes can differ by as much. Four cases were repeated whole on finer meshes, which moved their gaps by under 1%.", "In the first 63 repeats in Quantum ESPRESSO, with other potentials, PBEsol's 1/ε differed by a median 3%. Soft crystals differed more: KTaO₃'s permittivity was about 330 here and 2,500 there, and BaO's 109 and 75.", "A doped cell is one arrangement, and not an average over them. So the arrangement, and the cell's shape, can decide the sign of a change, and of a trend with the share.", "The learned potential slightly favours polar forms. Of the first 135 cells that were searched again from another seed, two ended lower, by 1 and 4 meV per formula unit. "], "doubts": ["Some of these results are doubtful; see the notes after them."], "principal_static_permittivities": {"r²SCAN+rVV10": [27.8, 91.2, 159], "LDA": [26.8, 81.2, 132]}, "optical_permittivity_along_a_b_c": {"LDA": [5.52, 5.43, 5.26]}, "soft_mode_along_a_b_c_per_cm": {"r²SCAN+rVV10": [55, 80, 194], "LDA": [45, 147, 200]}, "its_share_of_the_ions'_permittivity": {"r²SCAN+rVV10": [0.12, 0.13, 0.21], "LDA": [0.11, 0.29, 0.19]}, "gap_eV": {"r²SCAN+rVV10": 2.26, "LDA": 1.86, "HSE06": 3.38, "dielectric-dependent hybrid": 3.52}, "dielectric-dependent_hybrid's_share_of_exact_exchange": 0.185, "space_group": {"r²SCAN+rVV10": "C2, barely polar", "PBEsol": "C2, barely polar", "LDA": "C2, barely polar"}, "a_b_c_A": {"r²SCAN+rVV10": [3.862, 3.864, 28.113], "LDA": [3.82, 3.821, 27.802]}, "angles_deg": {"r²SCAN+rVV10": [90.0, 90.0, 90.0], "LDA": [90.0, 90.0, 90.0]}, "volume_per_formula_unit_A3": {"r²SCAN+rVV10": 209.77, "LDA": 202.89}, "polarisation_of_the_ions'_shifts_by_formal_charges_uC_per_cm2": {"r²SCAN+rVV10": 0.8, "LDA": 0.8}, "what_explains_them_in_r²SCAN+rVV10": {"by_element": {"Sr": {"shortest_bond_A": 2.437, "coordination": 9.8, "largest_shift_A": 0.09}, "La": {"shortest_bond_A": 2.569, "coordination": 11.1, "largest_shift_A": 0.1}, "Ti": {"shortest_bond_A": 1.917, "coordination": 6.0, "largest_shift_A": 0.08}, "Al": {"shortest_bond_A": 1.9, "coordination": 6.0, "largest_shift_A": 0.06}, "O": {"largest_shift_A": 0.31}}, "framework's_bonds": {"ideal": 36, "lost": 0, "new": 0}, "valence_edge": {"elements'_shares": {"O": 0.97}}, "conduction_edge": {"elements'_shares": {"Ti": 0.95}}}, "changes": {"from": "Ruddlesden–Popper Sr₄Ti₃O₁₀, stress-free", "the permittivity between fields of ±1 MV/cm along the most polarisable axis": {"r²SCAN+rVV10": -44.0, "LDA": -38.6, "methods_agree_on_the_sign": "yes"}, "the gap, in eV": {"r²SCAN+rVV10": -0.01, "LDA": -0.02, "HSE06": -0.02, "dielectric-dependent hybrid": 0.07, "methods_agree_on_the_sign": "too close to tell"}}, "second_code": {"method": "PBEsol in Quantum ESPRESSO 7.5, with PseudoDojo's norm-conserving potentials at 100 Ry, on VASP's PBEsol structure and k-points. It has its own optical permittivity, Born charges and forces, with the ions free only along VASP's responses to fields. A negative inverse means that this structure is unstable there.", "1000_over_each_principal_static_permittivity": {"VASP": [1.6, 8.1, 34.2]}, "its_pressure_less_VASP's_GPa": -0.5}, "r²SCAN+rVV10_structure": {"cell_A": [[3.862, 3.863, 0.0], [3.863, -3.864, 0.0], [-1.931, -1.932, -14.056]], "fractional_positions": {"Sr": "0.2020 0.5000 0.4040; 0.7009 0.0000 0.4019; 0.2968 0.0000 0.5935; 0.5718 0.0000 0.1435; 0.4303 0.0000 0.8605; 0.7949 0.5000 0.5897; 0.9302 0.5000 0.8603", "La": "0.0727 0.5000 0.1454", "Ti": "0.3597 0.5000 0.7194; 0.1411 0.0000 0.2822; 0.8588 0.0000 0.7177; 0.9998 0.0000 0.9996; 0.5014 0.5000 0.0028", "Al": "0.6406 0.5000 0.2812", "O": "0.1056 0.2550 0.7221; 0.1167 0.7559 0.7225; 0.2908 0.5000 0.5816; 0.4313 0.5000 0.8626; 0.3823 0.2593 0.2739; 0.6058 0.2441 0.7225; 0.2093 0.0000 0.4186; 0.7903 0.0000 0.5806; 0.0689 0.0000 0.1379; 0.9312 0.0000 0.8624; 0.2843 0.2166 0.0016; 0.3902 0.7487 0.2746; 0.6166 0.7450 0.7221; 0.2130 0.7109 0.0041; 0.8916 0.7407 0.2739; 0.8843 0.2513 0.2746; 0.7082 0.5000 0.4163; 0.5702 0.5000 0.1404; 0.7173 0.7834 0.0016; 0.7911 0.2891 0.0041"}}, "notes_on_the_results": {"doubts": ["In PBEsol a vibration that carries a dipole is so soft that the static permittivity along a (the most polarisable axis in PBEsol) is uncertain by more than 20%.", "The functionals differ more than twofold on the static permittivity along a (the most polarisable axis in PBEsol).", "In PBEsol a vibration is so flat that the space group, and the directions of any tilts or polarisation, aren't settled."]}, "run_times": ["a search with the learned potential PET-MAD (34 atoms): 166 s on 16 vCPUs (AMD EPYC).", "a search with the learned potential PET-MAD (34 atoms): 447 s on 32 vCPUs (AMD EPYC).", "PBEsol permittivity and Born charges by perturbation theory in Quantum ESPRESSO (34 atoms): 5,512 s on 32 vCPUs (AMD EPYC).", "PBEsol forces on displaced atoms in Quantum ESPRESSO, 3 runs (34 atoms): 697 to 878 s each on 32 vCPUs (AMD EPYC, Intel Xeon)."]}